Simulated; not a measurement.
{"property": "energy of a planar fault", "host": "Pd", "host_structure": "fcc", "fault": "coherent twin boundary on (1 1 1)", "condition": "−2% of biaxial strain", "series": ["The coherent twin boundary on (1 1 1) in fcc Pd, by biaxial strain"], "definition": "The energy is the excess over the perfect crystal, for each unit of the fault's area. The strain lies in the fault's plane, and the crystal is free along the normal.", "method": "r²SCAN, with plane waves and PAW, in a periodic cell of 16 atoms with no vacuum, and two boundaries in its 37 Å. The stacking defines the structure, so none was searched for. The atoms and the cell relaxed along the normal, keeping the threefold symmetry. The plane waves faded out smoothly about a cutoff of 390 eV, with Gaussian smearing of 0.2 eV, and energies are taken to zero width. It was relaxed on 22×22×2 k-points, and its energy is on 41×41×3. r²SCAN gives the perfect crystal a moment of up to 0.39 μB an atom, though it isn't a magnet, so every run was without spin. PBEsol, RPBE and LDA repeated it as single points on r²SCAN's structures, at 360, 360 and 360 eV. The structures were scaled by 0.992 for PBEsol, 1.018 for RPBE and 0.982 for LDA, which brings the pure host to that functional's own volume. There is no spin–orbit coupling, and no vibration or temperature. Neighbours are listed out to 3.37 Å, or to 1.22 times the nearest one's distance if that is more.", "known_errors": "Against measured intrinsic faults in eight fcc metals, three of them from compilations, the median error was 7% (11 mJ/m²) in r²SCAN, 9% in PBEsol and 21% in RPBE. Other stackings weren't checked, nor any hcp metal but Co. Cells half as long again moved 14 faults' energies by 1.2 mJ/m² (0.5%) on average, and at most by 9 (2.5%). A metal's expansion is an estimate, corrected by the finer mesh's stress and a guessed stiffness, and can differ by 0.05 Å from its relaxed structure's. The effect of strain or of carriers hasn't been checked against measurements.", "fault_energy_mJ_per_m2": {"r2SCAN": 65.3, "PBEsol": 66.5, "RPBE": 53.4, "LDA": 71.4}, "agreement": "The methods agree on the sign. They span 18, or 28% of their mean size.", "at_the_fault_r2SCAN": {"energy_for_each_cell_of_the_plane_meV": 25.9, "area_of_that_cell_ang2": 6.36, "on_the_coarser_mesh_mJ_per_m2": 66.3, "expansion_along_the_normal_ang": 0.02, "layers_by_cubic_or_hexagonal_stacking": "cccchccccccchccc", "nearest_inequivalent_atoms": [{"element": "Pd", "height_ang": -4.62, "stacking": "cubic", "neighbours_ang": "6 Pd at 2.709, 6 Pd at 2.783", "bader_charge_e": 0.0}, {"element": "Pd", "height_ang": -2.31, "stacking": "cubic", "neighbours_ang": "6 Pd at 2.709, 3 Pd at 2.783, 3 Pd at 2.793", "bader_charge_e": 0.0}, {"element": "Pd", "height_ang": 0.0, "stacking": "hexagonal", "neighbours_ang": "6 Pd at 2.709, 6 Pd at 2.793", "bader_charge_e": 0.0}]}, "perfect_crystal_r2SCAN": {"space_group": "Fm-3m (225)", "unstrained_cell_to_which_the_indices_refer": {"a_ang": 3.91, "b_ang": 3.91, "c_ang": 3.91, "alpha": 90.0, "beta": 90.0, "gamma": 90.0}, "bulk_modulus_at_fixed_shape_and_sites_GPa": 184, "stress_xx_yy_zz_GPa_tension_positive": [-6.4, -6.4, 0.0], "atoms": [{"element": "Pd", "neighbours_ang": "6 Pd at 2.709, 6 Pd at 2.784", "bader_charge_e": 0.0}]}, "structure_r2SCAN": {"space_group": "P6_3/mmc (194)", "cell_ang": [[2.709, 0.0, 0.0], [1.355, 2.346, 0.0], [0.0, 0.0, 36.89]], "atoms_ang": ["Pd 0.000 0.000 -0.017", "Pd 2.709 1.564 2.286", "Pd 1.355 0.782 4.589", "Pd 0.000 0.000 6.891", "Pd 2.709 1.564 9.206", "Pd 0.000 0.000 11.520", "Pd 1.355 0.782 13.822", "Pd 2.709 1.564 16.125", "Pd 0.000 0.000 18.428", "Pd 1.355 0.782 20.731", "Pd 2.709 1.564 23.034", "Pd 0.000 0.000 25.336", "Pd 1.355 0.782 27.650", "Pd 0.000 0.000 29.965", "Pd 2.709 1.564 32.267", "Pd 1.355 0.782 34.570"]}, "run_times": ["r²SCAN relaxation of the perfect crystal, in the DFT code (1 atoms): 13 s on 8 vCPUs (AMD EPYC).", "r²SCAN relaxation of a fault, with single points of it and of the perfect crystal, in the DFT code (16 atoms): 208 s on 16 vCPUs (AMD EPYC 9755).", "PBEsol search for the perfect crystal's volume, in the DFT code (1 atoms): 3 s on 8 vCPUs (AMD EPYC).", "PBEsol single points on r²SCAN's structures, in the DFT code (16 atoms): 44 s on 16 vCPUs (AMD EPYC 9755).", "RPBE search for the perfect crystal's volume, in the DFT code (1 atoms): 6 s on 8 vCPUs (AMD EPYC).", "RPBE single points on r²SCAN's structures, in the DFT code (16 atoms): 67 s on 16 vCPUs (AMD EPYC 9755).", "LDA search for the perfect crystal's volume, in the DFT code (1 atoms): 5 s on 8 vCPUs (AMD EPYC).", "LDA single points on r²SCAN's structures, in the DFT code (16 atoms): 52 s on 16 vCPUs (AMD EPYC 9755)."]}